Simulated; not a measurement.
{"formula": "Cs2NaWCl6", "space_group": "Fm-3m", "property": "refractive index and optical absorption", "method": {"name": "r²SCAN+U+rVV10 by independent particles, moved to HSE06's gap, without excitons, local fields, phonons or spin–orbit coupling", "program": "dft", "known_error": "We have no test on magnets, and in our tests on 54 other crystals with direct gaps over 1.2 eV, it missed the refractive index measured below the gap by 3% on average."}, "notes": ["In a magnet one shift for all transitions is crude, and those within an ion's own shell, which colour many such crystals, are missing. Its magnetic order, with its orbitals, has less symmetry than the given structure, and so adds to any difference between polarisations. Domains, or warmth, would average that part out. If p, d or f levels of W form a band edge, spin–orbit coupling mixes them, which can brighten a weak or forbidden transition, though not one that parity forbids.", "Spin–orbit coupling, which is left out, may change the gap and this spectrum.", "The onsets share the error of HSE06's gap. In our one test on a magnet of a 4d or 5d metal HSE06's gap was about 2 eV wider than the measured one, and in 44 magnetic insulators of 3d metals it missed by 0.7 eV on average.", "The remaining notes are on the crystal's structure and ground state.", "The magnetic orders were compared without spin–orbit coupling, which is strong on W, and can change which is lowest.", "r²SCAN+U+rVV10 can choose the wrong magnetic order, or give one to a crystal that really has none."], "caution": "Some of these results are doubtful; see the notes after them.", "values": {"refractive_index_at_long_wavelengths": 1.83, "electronic_permittivity": 3.33, "refractive_index_at_589_nm": 1.86, "abbe_number": 30, "onset_of_direct_absorption_at_1_per_μm_eV": 3.93, "onset_above_band_gap_eV": 0.78, "onset_of_direct_absorption_at_10_per_μm_eV": 5.46, "direct_absorption_at_589_nm_per_μm": 0, "efficiency_of_an_ideal_solar_cell_0.5_μm_thick_by_direct_absorption_percent": 0.1}, "structure": {"cell": {"a": 10.364}, "sites": [["Cs", "8c", 0.25, 0.25, 0.25], ["Na", "4a", 0, 0, 0], ["W", "4b", 0.5, 0.5, 0.5], ["Cl", "24e", 0.2619, 0, 0]], "relaxed_in": "r²SCAN+U+rVV10 (U = 3 eV on W)", "starting_structure": "a calculated one from the Open Quantum Materials Database"}, "ground_state": {"method": "r²SCAN+U+rVV10", "program": "dft", "energy_above_hull_meV_per_atom": 0, "magnetic_order": "antiferromagnetic"}, "notes_on_the_results": {"notes": ["Every transition is moved down by 0.50 eV, which makes the least direct gap 3.32 eV, as in HSE06. The band gap in HSE06 is 3.15 eV, and without phonons nothing is absorbed between the two.", "The transition across r²SCAN+U+rVV10's least direct gap is forbidden or nearly so: its Kane energy 2|p|²/m is under 0.01 eV. The first transition at that point whose mean Kane energy is 1 eV or more lies 1.99 eV higher.", "Direct absorption that is under 1 per μm, but can still matter in a thick piece, begins at the least direct gap of 3.32 eV.", "The polarisations' onsets lie close together: their spread, from where one reaches 1 per μm to where all do, is 0.01 eV.", "Up to 10 eV, the mean ε₂, smoothed by 0.1 eV, has 5 peaks, of which the lowest in energy and the most prominent are 0.28 at 4.0 eV, 3.1 at 5.8 eV, 3.5 at 7.1 eV and 5.2 at 8.0 eV.", "Sunlight (AM1.5G) offers 1.2 mA/cm² above the band gap of 3.15 eV, of which a film 500 nm thick on a mirror, with no reflection at its front, absorbs 0.0 by direct transitions. With only the radiative loss of a perfect absorber with that gap, a film's efficiency would be 0.1%.", "The order of its spins splits polarisations that the given structure makes alike, so the spread of the onsets is unsure, and the birefringence may owe something to that order.", "The remaining notes are on the crystal's structure and ground state.", "The gap in r²SCAN+U+rVV10 may be too narrow, but a U on Mo or W can also open a gap in a crystal that is really a metal."]}, "run_times": {"this_property": ["HSE06 single point with band energies (20 atoms, 18 k-points, bands at 5 k-points, spin-polarised): 64 s on 16 vCPUs (Intel Xeon).", "PBEsol+U single point (20 atoms, 4 k-points, spin-polarised): 17 s on 4 vCPUs (Intel Xeon).", "HSE06 single point (20 atoms, 18 k-points, spin-polarised): 46 s on 16 vCPUs (Intel Xeon).", "r²SCAN+U+rVV10 single point with independent-particle optics (20 atoms, 108 k-points, 192 bands, k·p interpolation between the k-points, spin-polarised): 98 s on 16 vCPUs (Intel Xeon).", "r²SCAN+U+rVV10 single point with independent-particle optics (20 atoms, 108 k-points, 1 k-point for the optics, 59 empty bands, spin-polarised): 32 s on 16 vCPUs (Intel Xeon).", "Together these used 65 vCPU-minutes."]}}